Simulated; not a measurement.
{"formula": "La4P2Se", "space_group": "R-3m", "property": "magnetic moments under pressure", "method": {"name": "r²SCAN+rVV10, from cells of slightly less and more volume with the shape and atoms relaxed, at 0 K", "program": "dft", "known_error": "In our tests of r²SCAN on three strongly magnetic metals, the net moment's fall with pressure was within 12% of the measured one in two of them, but three times too small in YFe₂, and in 29 crystals whose d ln m/d ln V was 1 or more, another meta-GGA found no magnetic order in half, and typically differed by a factor of two in the rest."}, "notes": ["Its molecules, chains or layers are only weakly bound to one another, so the modulus, and any slope per GPa, is rough.", "The remaining notes are on the crystal's structure and ground state.", "r²SCAN+rVV10 can give a metal moments that are too large, or that the real one lacks, and can choose the wrong order."], "caution": "The crystal's structure or ground state is in some doubt; see the notes after the results.", "values": {"log_moment_slope_with_log_volume": 0.33, "hydrostatic_bulk_modulus_GPa": 56.0}, "structure": {"cell": {"a": 4.232, "c": 41.12}, "sites": [["La", "6c", 0, 0, 0.1269], ["La", "6c", 0, 0, 0.2872], ["P", "6c", 0, 0, 0.42], ["Se", "3a", 0, 0, 0]], "relaxed_in": "r²SCAN+rVV10", "starting_structure": "a calculated one from the Alexandria database"}, "ground_state": {"method": "r²SCAN+rVV10", "program": "dft", "energy_above_hull_meV_per_atom": 46, "magnetic_order": "ferromagnetic", "kind_of_order_is_decided_in_this_method": false}, "notes_on_the_results": {"notes": ["With 2% less and more volume (steps of 0.02 in ln V), and the shape and atoms relaxed, in the same magnetic order, the pressure changes by +1.17 and −1.07 GPa, which is a bulk modulus of 56.0 GPa. Each 1% of volume changes a by 0.33% and c by 0.34%.", "The integral of the spin density's size, which is 0.34 μB per atom, changes by −0.59% when squeezed and by +0.73% when stretched, so d ln m/d ln V is 0.33. The net moment changes by −0.017 and +0.024 μB per formula unit.", "The remaining notes are on the crystal's structure and ground state.", "The magnetic order is undecided, since the lowest states are too close to rank with confidence."]}, "run_times": {"this_property": ["r²SCAN+rVV10 relaxation in a fixed cell, 5 runs (7 atoms, 432 k-points, spin-polarised): from 10 s (2 steps) to 49 s (4 steps) on 16 vCPUs, summing to 2.2 min."]}}